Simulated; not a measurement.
{"formula": "YAs", "space_group": "Fm-3m", "property": "Raman spectrum", "method": {"name": "harmonic modes at Γ, from force constants by perturbation theory in r²SCAN", "program": "The DFT code, with our own scripts for the modes and their symmetries", "known_error": "In our tests on 8 metals, half of 23 measured Raman lines were met within 2.1%, but three were 13 to 15% off."}, "notes": ["The k-points can move a metal's low modes far: in our tests a denser mesh raised one by half in one metal, and made a large imaginary one real in another."], "structure": {"cell": {"a": 5.825}, "sites": [["Y", "4a", 0, 0, 0], ["As", "4b", 0.5, 0.5, 0.5]], "relaxed_in": "r²SCAN", "starting_structure": "a measured one from the Crystallography Open Database"}, "values": {"lines_allowed_by_symmetry": 0, "strongest_line_cm-1": null, "strongest_line_percent_of_area": null, "strongest_line_efficiency_1e-9_per_cm_per_sr": 0, "total_efficiency_1e-9_per_cm_per_sr": 0, "lines": [], "optical_modes_by_where_symmetry_allows_them": {"infrared": "T1u"}}, "ground_state": {"method": "r²SCAN", "program": "dft", "energy_above_hull_meV_per_atom": 0, "magnetic_order": "none"}, "notes_on_the_results": {"notes": ["There is no first-order Raman line. Weaker scattering by pairs of phonons isn't calculated.", "A separate calculation of its harmonic spectrum, by frozen waves, found no imaginary mode at its own wavevectors."]}, "run_times": {"this_property": ["r²SCAN DFPT Γ-point phonons with their ground state (2 atoms, 16×16×16 k-mesh): 25 s on 16 vCPUs (AMD EPYC)."]}}